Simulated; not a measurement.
{"formula": "ErWO4Cl", "space_group": "C2/m", "property": "band gap under pressure", "method": {"name": "r²SCAN, from cells of slightly less and more volume with the shape and atoms relaxed, at 0 K", "program": "our DFT code", "known_error": "In our tests of r²SCAN on nine mostly stiff crystals without moments, the gap's dE/d ln V was on average 1.0 eV from the measured one and its dE/dP 7 meV per GPa, though a soft crystal's error per GPa can be many times that; none of those tests used our PAW files with 4f in the core."}, "notes": ["With 4f held in the core, the band edges are those of the other electrons, and the real crystal may have a 4f level between them.", "The slopes leave out spin–orbit coupling, which can change them.", "The remaining notes are on the crystal's structure and ground state.", "Er is calculated as trivalent, with its 4f electrons held in the core, so their moment and levels are left out. Its PAW file is pslibrary's, regenerated with an added f projector that was set by agreement with VASP.", "The gap in r²SCAN is usually too narrow, but the 4f levels that are left out, above all Pr's and Tb's, can really lie inside a wide gap, and make the real one narrower still.", "The ground state's values with spin–orbit coupling are our DFT code's without it, plus the changes that VASP finds in r²SCAN, since our DFT code can't add it with our PAW files that hold 4f electrons in the core."], "caution": "Some of these results are doubtful; see the notes after them.", "structure": {"cell": {"a": 10.194, "b": 7.182, "c": 6.809, "beta": 107.72}, "sites": [["Er", "4i", 0.2231, 0, 0.1133], ["W", "4i", 0.3632, 0, 0.733], ["O", "4i", 0.2971, 0, 0.463], ["O", "4i", 0.4549, 0, 0.1928], ["O", "8j", 0.2015, 0.3079, 0.156], ["Cl", "4i", 0.0095, 0, 0.7653]], "relaxed_in": "r²SCAN", "starting_structure": "a calculated one from the Materials Project"}, "values": {"gap_slope_with_pressure_meV_per_GPa": null, "gap_slope_with_log_volume_eV": null, "least_direct_gap_slope_with_log_volume_eV": -0.86, "hydrostatic_bulk_modulus_GPa": 80.2}, "ground_state": {"method": "r²SCAN", "program": "our DFT code", "energy_above_hull_meV_per_atom": 0, "band_gap_eV": 3.58, "band_gap_with_spin_orbit_eV": 3.53, "magnetic_order_without_4f_moments": "none"}, "notes_on_the_results": {"notes": ["With 2% less and more volume (steps of 0.02 in ln V), and the shape and atoms relaxed, the pressure changes by +1.67 and −1.54 GPa, which is a bulk modulus of 80.2 GPa. Each 1% of volume changes a by 0.20%, b by 0.35% and c by 0.43%, and the angles too.", "The r²SCAN gap changes by +7 meV when squeezed and by +3 meV when stretched. Those make no single slope. The squeezed side alone gives a dE/d ln V of −0.33 eV and the stretched side 0.17, and neither counts as a result.", "The least direct gap changes by +21 meV when squeezed and by −14 meV when stretched, so its dE/d ln V is −0.86 eV and its dE/dP is 10.8 meV per GPa.", "In this method a strain lowers the structure's energy, so it is mechanically unstable, and these results are for it with its symmetry kept.", "A slope of under 1 eV in the volume is within the method's error, so even its sign is unsure."]}, "run_times": {"this_property": ["Our DFT code, r²SCAN relaxation in a fixed cell, 9 runs (14 atoms, 180 k-points): from 14 s (3 steps) to 28 s (5 steps) on 16 vCPUs (AMD EPYC), summing to 3.1 min.", "Our DFT code, r²SCAN single point with band energies, 3 runs (14 atoms, 48 k-points): from 7 s (bands at 55 k-points) to 7 s (bands at 56 k-points) on 16 vCPUs (AMD EPYC), summing to 21 s.", "Together these used 55 vCPU-minutes."]}}